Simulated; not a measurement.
{"formula": "CsCdBr3", "space_group": "P6_3/mmc", "property": "Seebeck coefficient against doping and temperature", "of": {"carriers": "electrons"}, "method": {"name": "Boltzmann equation at a constant relaxation time, on HSE06's bands with spin–orbit coupling, as our own script fitted them to its levels and r²SCAN's", "program": "The DFT code and BoltzTraP2 26.3.1", "known_error": "In our only tests with gaps over 1 eV in r²SCAN, on three oxides and TiCoSb, whose gaps reach 2.2 eV, it fell short of all 14 measured coefficients, typically by a third."}, "notes": ["BoltzTraP2 interpolated the bands from 50 k-points that symmetry leaves distinct, and misses further points near the edges by about 4 meV.", "Each mass is that of one parabolic band with as many electrons and the same conductivity or Seebeck coefficient.", "The values without an axis are for grains of all orientations side by side.", "While one sign of carrier conducts, the coefficient depends on how the relaxation time changes with energy, and not on its length. The second set of values has scattering in proportion to the density of states, which in doped crystals missed measurements by more, nearly always falling short, and sometimes had the wrong sign.", "Doping only moves the Fermi level in the static crystal's bands, which is crude at 10²¹ per cm³. Phonon drag and polarons are left out, and whether the crystal can be so doped or so heated isn't calculated.", "The remaining notes are on the crystal's structure and ground state.", "The gap of a halide in r²SCAN+rVV10 is typically 25 to 35% too narrow, by our tests."], "caution": "Some of these results are doubtful; see the notes after them.", "structure": {"cell": {"a": 7.637, "c": 6.656}, "sites": [["Cs", "2c", "1/3", "2/3", 0.25], ["Cd", "2a", 0, 0, 0], ["Br", "6h", 0.8321, 0.6642, 0.25]], "relaxed_in": "r²SCAN+rVV10", "starting_structure": "a measured one from the Crystallography Open Database"}, "values": {"net_doping_per_cm3": [1e+18, 1e+19, 1e+20, 1e+21], "seebeck_coefficient_microvolt_per_K": {"300 K": [-352, -168, -47, null], "600 K": [-444, -250, -91, null], "900 K": [-502, -306, -137, null]}, "seebeck_coefficient_with_scattering_by_density_of_states_microvolt_per_K": {"300 K": [-302, -127, -29, null], "600 K": [-393, -204, -49, null], "900 K": [-443, -248, -71, null]}, "seebeck_coefficient_by_axis_microvolt_per_K": {"a": {"300 K": [-352, -168, -48, null], "600 K": [-446, -253, -95, null], "900 K": [-506, -311, -144, null]}, "c": {"300 K": [-350, -166, -44, null], "600 K": [-438, -245, -80, null], "900 K": [-489, -293, -116, null]}}, "conductivity_over_relaxation_time_1e18_per_ohm_m_s": {"300 K": [0.084, 0.83, 8.1, null], "600 K": [0.082, 0.81, 7.8, null], "900 K": [0.078, 0.77, 7.1, null]}, "conductivity_over_relaxation_time_by_axis_1e18_per_ohm_m_s": {"a": {"300 K": [0.091, 0.9, 9.0, null], "600 K": [0.089, 0.89, 8.7, null], "900 K": [0.086, 0.86, 8.0, null]}, "c": {"300 K": [0.07, 0.69, 6.3, null], "600 K": [0.067, 0.66, 5.9, null], "900 K": [0.061, 0.6, 5.1, null]}}, "fermi_level_above_the_conduction_band_bottom_eV": {"300 K": [-0.04, 0.04, 0.23, null], "600 K": [-0.13, 0.0, 0.21, null], "900 K": [-0.25, -0.07, 0.18, null]}, "conductivity_mass_in_electron_masses": {"300 K": [0.34, 0.34, 0.35, null], "600 K": [0.34, 0.35, 0.36, null], "900 K": [0.36, 0.37, 0.4, null]}, "seebeck_mass_in_electron_masses": {"300 K": [0.33, 0.33, 0.34, null], "600 K": [0.34, 0.34, 0.35, null], "900 K": [0.36, 0.36, 0.39, null]}, "highest_power_factor_over_relaxation_time_1e10_W_per_m_K2_s": {"300 K": 2.6, "600 K": 9.3, "900 K": 18}, "doping_at_that_power_factor_per_cm3": {"300 K": 5e+20, "600 K": 6e+20, "900 K": 7e+20}, "seebeck_coefficient_at_that_power_factor_microvolt_per_K": {"300 K": -31, "600 K": -57, "900 K": -78}, "with_a_coefficient_of_at_least_100_microvolt_per_K": {"highest_power_factor_over_relaxation_time_1e10_W_per_m_K2_s": {"300 K": 2.4, "600 K": 6.9, "900 K": 14}, "doping_at_that_power_factor_per_cm3": {"300 K": 2e+19, "600 K": 5e+19, "900 K": 2e+20}, "seebeck_coefficient_at_that_power_factor_microvolt_per_K": {"300 K": -127, "600 K": -132, "900 K": -100}}, "gap_of_these_bands_eV": 3.98}, "ground_state": {"method": "r²SCAN+rVV10", "program": "dft", "energy_above_hull_meV_per_atom": 0, "magnetic_order": "none"}, "notes_on_the_results": {"notes": ["The bands are r²SCAN's, corrected by a fit to HSE06's own levels at 36 k-points. Near the edges the fit misses a point that is left out of it by about 4 meV, on average.", "The bands have a gap of 3.98 eV, against a gap of 3.46 eV in r²SCAN with spin–orbit coupling.", "Within 0.3 eV of their bottom, the conduction bands have minima at Γ (one valley).", "A null Seebeck coefficient at one doping is where the Fermi level would lie over 0.5 eV beyond the gap, which wasn't calculated.", "The highest power factor is sought among the dopings of 10¹⁷ to 10²¹ per cm³ that give the coefficient the carriers' own sign, and leave the Fermi level within 0.5 eV of the gap. At 300, 600 and 900 K it is still rising at one of those limits. At 300, 600 and 900 K its coefficient is under 100 μV/K in size, so the carriers' own conduction of heat would leave a poor thermoelectric.", "The remaining notes are on the crystal's structure and ground state.", "The crystal's relaxation began in space group P6_3mc with 10 atoms in the primitive cell, and ended within 0.03 Å of the higher symmetry of space group P6_3/mmc."]}, "run_times": {"this_property": ["r²SCAN single point, 2 runs (10 atoms): 8 s (36 k-points) and 14 s (150 k-points) on 4 vCPUs (AMD EPYC).", "r²SCAN single point with band energies, 2 runs (10 atoms, 36 k-points): 10 s (bands at 8 k-points) and 17 s (bands at 40 k-points) on 4 vCPUs (AMD EPYC).", "r²SCAN+SOC single point with band energies, 4 runs (10 atoms, 36 k-points): from 9 s (bands at 6 k-points) to 35 s (bands at 52 k-points) on 16 vCPUs, summing to 68 s.", "Gaussian-process model of a hybrid's correction to the bands, 3 runs: 1 s each on 4 vCPUs (AMD EPYC), summing to 3 s.", "HSE06+SOC single point with band energies, 2 runs (10 atoms, 3×3×3 k-mesh, light settings): 7.8 min (bands at 12 k-points) and 12 min (bands at 18 k-points) on 16 vCPUs (Intel Xeon).", "BoltzTraP2, band interpolation and Boltzmann transport (10 atoms, 12 bands, 50 irreducible k-points): 5 s on 4 vCPUs (AMD EPYC).", "BoltzTraP2, band interpolation and search for valleys (10 atoms, 12 bands, 50 irreducible k-points): 2 s on 4 vCPUs (AMD EPYC).", "Together these used 5.5 vCPU-hours."]}}